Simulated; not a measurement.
{"material": "amorphous La₀.₉Y₀.₁O₁.₀₉N₀.₂₇ on 4H-SiC", "family": "amorphous insulators on GaN and silicon carbide", "design": {"channel": "4H-SiC", "host": "La", "guest": "Y", "share": 0.1, "nitrogen": 0.2}, "what": "one cell of amorphous La₀.₉Y₀.₁O₁.₀₉N₀.₂₇", "formula": "La35Y4N11O42", "method": "Quenched from the melt with the learned potential PET-MAD, which also gave the vibrations, and relaxed with its cell in r²SCAN (our DFT code). The gap with vibrations is from one snapshot, so its difference from the gap at rest is noisy. A gap is at Γ. It passes over one filled level for every 20 anions, and up to as many empty ones that are spread over fewer than ten atoms. The optical permittivity is from r²SCAN in VASP.", "check_against_measurements": {"summary": "Barriers for holes were compared with 18 photoemission values from three groups, mostly of simple oxides on GaN. A change of insulator within one group's values was 0.63 eV off, against 1.03 eV for predicting no change, but among the metal oxides alone it was hardly better than predicting no change. Barriers for electrons failed the same check (1.6 eV off, no better than no change), and oxynitrides, the interface's own dipole and the other properties are unchecked.", "properties": {"barrier for holes": {"bar": "missed, with an error in a change of 0.63 eV, where 0.5 was allowed and predicting no change gives 1.03", "least_change_taken_as_resolved": "0.65 eV"}}, "failed": {"barrier for electrons": "an error in a change of 1.63 eV, against a bar of 0.50 and 1.60 for predicting no change"}}, "known_limit": "Against 12 measured cases on GaN and SiC, ten of this method's conduction edges were within about 0.8 eV, as often high as low. MgO's was about 3 eV too low, and that of an oxide of Al and Ti 1.5 eV too high. So a change in the barrier for electrons between insulators was no better than predicting none.", "caveats": ["By our own rule, a cell is partly crystallised if its cations' strongest Bragg peak is over half a perfect crystal's. Glassy ones have 0.15 to 0.4 of it, and some lie between.", "The hybrid's gaps of these glasses can miss those of real films by about 2 eV either way. Silica's is 9.9 eV against a measured 8.9 (Afanas'ev and Stesmans, 2000), and MgO's barriers on GaN are 2.3 eV for holes and 0.1 for electrons, against a measured 1.2 and 2.8 (Supardan and colleagues, 2019)."], "quench_ps": 13.8, "partly_crystallised": false, "density_g_cm3": 5.691, "optical_permittivity_zz": 4.633, "gap_ev": {"r2scan": 2.048, "hse06": 2.727, "dielectric_dependent_pbe0": 3.209, "dielectric_dependent_pbe0_with_vibrations": 2.851}, "cations": {"La": {"anions_around": 5.514, "median_bond_angstrom": 2.44}, "Y": {"anions_around": 5.5, "median_bond_angstrom": 2.295}}, "largest_force_left_ev_angstrom": 0.035, "structure_from_learned_potential": {"lattice_angstrom": [[12.063, 0.0, 0.0], [0.0, 12.063, 0.0], [0.0, 0.0, 12.063]], "sites_fractional": [["Y", 0.033, 0.3458, 0.4382], ["La", 0.1098, 0.6187, 0.5379], ["Y", 0.157, 0.9133, 0.0434], ["N", 0.7093, 0.4883, 0.5993], ["La", 0.916, 0.826, 0.3999], ["La", 0.2665, 0.8547, 0.3086], ["O", 0.5633, 0.7476, 0.0904], ["O", 0.887, 0.644, 0.3341], ["La", 0.5696, 0.9081, 0.1876], ["Y", 0.5446, 0.3328, 0.2252], ["La", 0.6468, 0.7284, 0.9144], ["La", 0.4231, 0.9346, 0.9197], ["N", 0.1855, 0.0025, 0.2042], ["N", 0.87, 0.0174, 0.7505], ["La", 0.9004, 0.1286, 0.9138], ["La", 0.2684, 0.8922, 0.6344], ["O", 0.4547, 0.7402, 0.8866], ["La", 0.3798, 0.6723, 0.0722], ["N", 0.0872, 0.2614, 0.592], ["O", 0.87, 0.2807, 0.388], ["O", 0.3256, 0.8503, 0.0704], ["O", 0.047, 0.2237, 0.8638], ["La", 0.5175, 0.5175, 0.5214], ["O", 0.7029, 0.4354, 0.2509], ["O", 0.9325, 0.9074, 0.2242], ["La", 0.8232, 0.4983, 0.9864], ["La", 0.8304, 0.2977, 0.1933], ["O", 0.6035, 0.1583, 0.8018], ["O", 0.2771, 0.9631, 0.4632], ["La", 0.2892, 0.3777, 0.3067], ["O", 0.9946, 0.4599, 0.9105], ["La", 0.042, 0.6043, 0.2364], ["La", 0.376, 0.3973, 0.9718], ["O", 0.4966, 0.3544, 0.6449], ["La", 0.3253, 0.1343, 0.1378], ["O", 0.4948, 0.2706, 0.0576], ["N", 0.8971, 0.7142, 0.8625], ["La", 0.0194, 0.0751, 0.2549], ["O", 0.4815, 0.0385, 0.0764], ["O", 0.4025, 0.2276, 0.2834], ["O", 0.6437, 0.6444, 0.4197], ["N", 0.345, 0.5907, 0.5884], ["La", 0.9339, 0.1285, 0.6087], ["La", 0.5804, 0.8251, 0.469], ["O", 0.6668, 0.78, 0.6923], ["O", 0.3808, 0.0036, 0.7341], ["N", 0.2805, 0.5675, 0.9452], ["O", 0.9659, 0.4404, 0.1463], ["O", 0.1412, 0.5357, 0.7145], ["La", 0.7975, 0.4937, 0.4333], ["O", 0.1826, 0.7878, 0.7792], ["La", 0.2908, 0.3858, 0.6502], ["La", 0.6784, 0.3639, 0.7392], ["O", 0.6334, 0.9282, 0.9246], ["O", 0.1233, 0.016, 0.6422], ["O", 0.2582, 0.0474, 0.9559], ["O", 0.9761, 0.1891, 0.1035], ["O", 0.256, 0.3312, 0.1171], ["O", 0.1366, 0.4876, 0.3756], ["La", 0.621, 0.1544, 0.9965], ["La", 0.8025, 0.647, 0.6869], ["O", 0.3165, 0.1986, 0.5924], ["O", 0.9647, 0.4853, 0.5472], ["La", 0.8977, 0.8078, 0.0572], ["La", 0.212, 0.1424, 0.7927], ["La", 0.0892, 0.6309, 0.9016], ["La", 0.0849, 0.3332, 0.0281], ["N", 0.0742, 0.7301, 0.0791], ["La", 0.7302, 0.0867, 0.3938], ["O", 0.7731, 0.289, 0.9956], ["O", 0.4646, 0.4382, 0.3577], ["O", 0.7013, 0.902, 0.3425], ["La", 0.6271, 0.6139, 0.2233], ["O", 0.485, 0.5065, 0.1304], ["O", 0.6704, 0.1806, 0.2231], ["La", 0.492, 0.1524, 0.6392], ["O", 0.7656, 0.6529, 0.0791], ["O", 0.1471, 0.2301, 0.3495], ["N", 0.6252, 0.034, 0.5445], ["Y", 0.1968, 0.1267, 0.4928], ["N", 0.2794, 0.317, 0.8231], ["La", 0.6853, 0.9723, 0.7329], ["O", 0.8481, 0.2718, 0.7192], ["N", 0.4643, 0.8192, 0.3148], ["La", 0.3272, 0.6464, 0.7719], ["O", 0.9555, 0.7488, 0.5919], ["O", 0.1086, 0.7474, 0.3786], ["La", 0.0071, 0.3856, 0.726], ["O", 0.9193, 0.0298, 0.4361], ["O", 0.7023, 0.5361, 0.8444], ["La", 0.9897, 0.8647, 0.7625], ["O", 0.995, 0.9534, 0.9547]]}, "structure_after_r2scan": {"lattice_angstrom": [[12.714, -0.314, -0.011], [-0.314, 12.241, 0.27], [-0.011, 0.27, 11.344]], "sites_fractional": [["Y", 0.0517, 0.3465, 0.3769], ["La", 0.0651, 0.6582, 0.5578], ["Y", 0.1522, 0.8908, 0.0525], ["N", 0.8215, 0.482, 0.6384], ["La", 0.8393, 0.8182, 0.3937], ["La", 0.2689, 0.854, 0.3223], ["O", 0.532, 0.7211, 0.1153], ["O", 0.888, 0.6491, 0.3284], ["La", 0.5383, 0.8908, 0.2015], ["Y", 0.5587, 0.3424, 0.2051], ["La", 0.6112, 0.7286, 0.9237], ["La", 0.4098, 0.935, 0.9367], ["N", 0.1597, 0.9782, 0.2118], ["N", 0.8675, 0.0155, 0.7432], ["La", 0.9123, 0.1387, 0.9068], ["La", 0.2613, 0.9205, 0.6349], ["O", 0.4254, 0.7443, 0.8895], ["La", 0.3566, 0.6455, 0.0775], ["N", 0.0919, 0.2772, 0.565], ["O", 0.8778, 0.2803, 0.3935], ["O", 0.3137, 0.8272, 0.1039], ["O", 0.0575, 0.253, 0.8639], ["La", 0.5591, 0.51, 0.5596], ["O", 0.7143, 0.4492, 0.1844], ["O", 0.9012, 0.8998, 0.2205], ["La", 0.8151, 0.5282, 0.0044], ["La", 0.8283, 0.291, 0.1867], ["O", 0.6069, 0.1542, 0.8081], ["O", 0.2772, 0.0002, 0.4564], ["La", 0.3484, 0.4145, 0.3355], ["O", 0.9778, 0.4646, 0.9208], ["La", 0.0538, 0.6045, 0.2527], ["La", 0.3817, 0.3724, 0.9552], ["O", 0.5875, 0.3392, 0.6391], ["La", 0.2946, 0.1255, 0.1649], ["O", 0.5415, 0.3057, 0.0189], ["N", 0.9078, 0.7095, 0.8586], ["La", 0.0066, 0.0557, 0.2554], ["O", 0.4568, 0.0438, 0.1044], ["O", 0.3995, 0.2706, 0.2437], ["O", 0.675, 0.6624, 0.4552], ["N", 0.3911, 0.543, 0.6133], ["La", 0.9429, 0.1351, 0.5879], ["La", 0.5681, 0.83, 0.5095], ["O", 0.6469, 0.7882, 0.7193], ["O", 0.3669, 0.0214, 0.7497], ["N", 0.2792, 0.5387, 0.9262], ["O", 0.9673, 0.4269, 0.1928], ["O", 0.1344, 0.5343, 0.6982], ["La", 0.8256, 0.4848, 0.4349], ["O", 0.1581, 0.7709, 0.7209], ["La", 0.2652, 0.3943, 0.6458], ["La", 0.7141, 0.3411, 0.779], ["O", 0.6065, 0.9249, 0.9519], ["O", 0.1276, 0.0367, 0.6518], ["O", 0.2559, 0.0228, 0.9738], ["O", 0.9705, 0.1952, 0.1086], ["O", 0.2416, 0.2566, 0.0245], ["O", 0.1814, 0.4588, 0.2774], ["La", 0.6121, 0.1417, 0.0147], ["La", 0.7887, 0.6596, 0.7017], ["O", 0.3374, 0.2794, 0.5075], ["O", 0.0054, 0.4955, 0.4647], ["La", 0.8977, 0.8042, 0.0505], ["La", 0.2078, 0.1494, 0.8341], ["La", 0.0766, 0.627, 0.8902], ["La", 0.0843, 0.3478, 0.046], ["N", 0.0621, 0.7147, 0.0732], ["La", 0.709, 0.087, 0.4058], ["O", 0.7759, 0.2485, 0.9805], ["O", 0.5484, 0.4535, 0.3702], ["O", 0.6731, 0.9064, 0.3482], ["La", 0.6239, 0.6073, 0.2446], ["O", 0.4522, 0.4962, 0.1583], ["O", 0.6596, 0.1938, 0.2265], ["La", 0.4753, 0.1835, 0.6599], ["O", 0.743, 0.6796, 0.0779], ["O", 0.1402, 0.2009, 0.3203], ["N", 0.6073, 0.0253, 0.5609], ["Y", 0.2079, 0.1599, 0.4886], ["N", 0.3448, 0.2748, 0.7809], ["La", 0.6824, 0.9859, 0.748], ["O", 0.8626, 0.2495, 0.7284], ["N", 0.4493, 0.8209, 0.3592], ["La", 0.3168, 0.6446, 0.7562], ["O", 0.9221, 0.7706, 0.5828], ["O", 0.1514, 0.7172, 0.3937], ["La", 0.9888, 0.3954, 0.7031], ["O", 0.8841, 0.0237, 0.4327], ["O", 0.6929, 0.5453, 0.8597], ["La", 0.9859, 0.8816, 0.7536], ["O", 0.0084, 0.9523, 0.9521]]}, "run_times": ["r²SCAN and HSE06 on the channel's crystal in our DFT code (8 atoms): 8 s on 16 vCPUs (Intel Xeon).", "melt, quench and vibrations of the glass with PET-MAD, 6 runs (92 atoms): 2,166 to 2,359 s each on 4 vCPUs (AMD EPYC).", "r²SCAN relaxation of the glass in our DFT code, 6 runs (92 atoms): 174 to 456 s each on 16 vCPUs (AMD EPYC).", "levels of the glass in our DFT code, once with HSE06 and twice with dielectric-dependent PBE0, 6 runs (92 atoms): 299 to 499 s each on 16 vCPUs (AMD EPYC, Intel Xeon).", "melt and quench of the insulator on the channel with PET-MAD, 10 runs (271 atoms): 643 to 1,939 s each on 16 vCPUs (AMD EPYC, Intel Xeon).", "r²SCAN relaxation of the stack in our DFT code, 10 runs (367 atoms): 339 to 830 s each on 16 vCPUs (AMD EPYC, Intel Xeon)."]}